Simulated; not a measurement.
{"formula": "USnN", "space_group": "P4/nmm", "property": "Bader charges", "method": {"name": "r²SCAN, with Bader's analysis of the density", "program": "our DFT code", "known_error": "In our tests on over 100 crystals, our DFT code's and VASP's mean charges of an element differed by 0.01 e in the median, and by about 0.3 e at most, in perchlorates, where our DFT code's match a calculation with all the electrons."}, "notes": ["A Bader charge is not an oxidation state: in a salt it's usually smaller, and in an alloy it also counts how the atoms share the space.", "Our own script averages the atoms' charges, and gives any maximum of the density on a bond between two like atoms of a non-metal or metalloid to those atoms.", "Electrons between the atoms, as in an electride, count as an atom's unless the density has a maximum there.", "The values leave out spin–orbit coupling.", "The remaining notes are on the crystal's structure and ground state.", "A partly filled 5f shell has several states in r²SCAN, and a calculation can end in one that is up to 0.1 eV per atom above the lowest, with another gap and another ranking of the magnetic orders. In our tests, r²SCAN's volumes for metals with moments on uranium ran from 4% too small to 7% too large. In our tests against measurement, r²SCAN bound U₂N₃ too strongly, by 0.12 to 0.15 eV per atom, though it had UN's formation energy right.", "DFT can miss strong correlation in the 5f bands of uranium, so the real states at the Fermi level may be quite different.", "r²SCAN can give a metal moments that are too large, or that the real one lacks, and can choose the wrong order."], "caution": "The crystal's structure or ground state is in some doubt; see the notes after the results.", "values": {"mean_charges_e": {"U": 2.04, "Sn": -0.48, "N": -1.56}, "mean_basin_volumes_Å3": {"U": 19.6, "Sn": 29.5, "N": 12.5}}, "structure": {"origin_choice": 2, "cell": {"a": 3.969, "c": 7.832}, "sites": [["U", "2c", 0.25, 0.25, 0.1403], ["Sn", "2c", 0.25, 0.25, 0.5811], ["N", "2a", 0.75, 0.25, 0]], "relaxed_in": "r²SCAN", "starting_structure": "a guess, made by putting other elements into another crystal's structure, and relaxing or resizing it with learned potentials"}, "ground_state": {"method": "r²SCAN", "program": "our DFT code", "energy_above_hull_meV_per_atom": 0, "magnetic_order": "ferromagnetic"}, "notes_on_the_results": {"notes": ["The remaining notes are on the crystal's structure and ground state.", "The ground state's moments on uranium are the spins alone, without the orbital moments that spin–orbit coupling brings. The real moments on uranium, and their order, may be quite different, and in many such metals they vanish."]}, "run_times": {"this_property": ["Our DFT code, r²SCAN single point with Bader charges (6 atoms, 810 k-points, spin-polarised): 2.6 min on 4 vCPUs (Intel Xeon)."]}}